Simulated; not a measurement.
{"formula": "MgAl2O4", "space_group": "Cmcm", "property": "Seebeck coefficient against doping and temperature", "of": {"carriers": "holes"}, "method": {"name": "Boltzmann equation at a constant relaxation time, on HSE06's bands with spin–orbit coupling, as our own script fitted them to its levels and r²SCAN's", "program": "The DFT code and BoltzTraP2 26.3.1", "known_error": "In our only tests with gaps over 1 eV in r²SCAN, on three oxides and TiCoSb, whose gaps reach 2.2 eV, it fell short of all 14 measured coefficients, typically by a third. Our checks add no k-points between the lines that a note describes, so a value can occasionally be off by several times what they show, above all where many bands cross near an edge, as in a supercell."}, "notes": ["Each mass is that of one parabolic band with as many holes and the same conductivity or Seebeck coefficient.", "While one sign of carrier conducts, the coefficient depends on how the relaxation time changes with energy, and not on its length. The second set of values has scattering in proportion to the density of states, which in doped crystals missed measurements by more, nearly always falling short, and sometimes had the wrong sign.", "Doping only moves the Fermi level in the static crystal's bands, which is crude at 10²¹ per cm³. Phonon drag and polarons are left out, and whether the crystal can be so doped or so heated isn't calculated.", "The remaining notes are on the crystal's structure and ground state.", "The gap in r²SCAN is typically 20 to 30% too narrow, by our tests."], "caution": "Some of these results are doubtful; see the notes after them.", "values": {"net_doping_per_cm3": [1e+18, 1e+19, 1e+20, 1e+21], "seebeck_coefficient_microvolt_per_K": {"300 K": [676, 479, 288, 130], "600 K": [784, 586, 389, 202], "900 K": [835, 637, 439, 245]}, "seebeck_coefficient_with_scattering_by_density_of_states_microvolt_per_K": {"300 K": [587, 390, 199, 61], "600 K": [707, 509, 313, 141], "900 K": [780, 581, 384, 200]}, "seebeck_coefficient_by_axis_microvolt_per_K": {"a": {"300 K": [665, 468, 276, 120], "600 K": [771, 573, 376, 189], "900 K": [822, 624, 426, 233]}, "b": {"300 K": [712, 515, 323, 158], "600 K": [812, 614, 416, 223], "900 K": [860, 662, 464, 268]}, "c": {"300 K": [720, 523, 331, 161], "600 K": [820, 622, 424, 231], "900 K": [863, 664, 466, 269]}}, "conductivity_over_relaxation_time_1e18_per_ohm_m_s": {"300 K": [0.016, 0.16, 1.6, 13], "600 K": [0.012, 0.12, 1.2, 11], "900 K": [0.01, 0.1, 1.0, 9.6]}, "conductivity_over_relaxation_time_by_axis_1e18_per_ohm_m_s": {"a": {"300 K": [0.039, 0.39, 3.8, 29], "600 K": [0.026, 0.26, 2.6, 23], "900 K": [0.021, 0.21, 2.0, 19]}, "b": {"300 K": [0.0017, 0.017, 0.17, 1.8], "600 K": [0.0017, 0.017, 0.17, 1.7], "900 K": [0.0016, 0.016, 0.16, 1.6]}, "c": {"300 K": [0.0084, 0.084, 0.85, 9.1], "600 K": [0.0087, 0.087, 0.87, 8.7], "900 K": [0.0084, 0.084, 0.84, 8.3]}}, "fermi_level_below_the_valence_band_top_eV": {"300 K": [-0.13, -0.07, -0.01, 0.07], "600 K": [-0.34, -0.22, -0.1, 0.03], "900 K": [-0.57, -0.39, -0.21, -0.02]}, "conductivity_mass_in_electron_masses": {"300 K": [1.7, 1.7, 1.8, 2.1], "600 K": [2.3, 2.3, 2.3, 2.5], "900 K": [2.8, 2.8, 2.8, 2.9]}, "seebeck_mass_in_electron_masses": {"300 K": [4.1, 4.1, 4.3, 5.0], "600 K": [4.8, 4.8, 4.8, 4.9], "900 K": [4.7, 4.7, 4.7, 4.7]}, "highest_power_factor_over_relaxation_time_1e10_W_per_m_K2_s": {"300 K": 23, "600 K": 45, "900 K": 58}, "doping_at_that_power_factor_per_cm3": {"300 K": 9e+20, "600 K": 1e+21, "900 K": 1e+21}, "seebeck_coefficient_at_that_power_factor_microvolt_per_K": {"300 K": 135, "600 K": 202, "900 K": 245}, "gap_of_these_bands_eV": 7.12}, "structure": {"cell": {"a": 2.775, "b": 9.17, "c": 9.372}, "sites": [["Mg", "4c", 0, 0.1113, 0.25], ["Al", "8f", 0, 0.3656, 0.0731], ["O", "4a", 0, 0, 0], ["O", "4c", 0, 0.4518, 0.25], ["O", "8f", 0, 0.2699, 0.6101]], "relaxed_in": "r²SCAN", "starting_structure": "a calculated one from the Open Quantum Materials Database"}, "ground_state": {"method": "r²SCAN", "program": "dft", "energy_above_hull_meV_per_atom": 97, "magnetic_order": "none"}, "notes_on_the_results": {"notes": ["The bands are r²SCAN's, corrected by a fit to HSE06's own levels at 60 k-points. Near the edges the fit misses a point that is left out of it by about 7 meV, on average.", "The bands have a gap of 7.12 eV, against a gap of 6.16 eV in r²SCAN with spin–orbit coupling.", "Within 0.3 eV of their top, the valence bands have maxima at Γ (one valley), at a point near k = (0.14, 0.01, 0) (2 valleys, 0.05 eV lower) and at the zone-boundary point k = (0, 1, 0.5) (one valley, 0.10 eV lower). Here k is in the reciprocal axes of the conventional cell. Valleys with a barrier of under 15 meV between them count as one. Where two bands cross, the interpolation can make the crossing look like a valley.", "The sums count the calculated bands' states within 1.2 eV of the band edges, with BoltzTraP2's limit on the Fermi function's argument (fd._FD_XMAX) set to 60. For the second set, our script finds the mean squared velocity at each energy in bins of 0.005 meV, on up to eight randomly shifted k-meshes.", "BoltzTraP2 interpolated the bands from 768 k-points that symmetry leaves distinct, and misses further points near the edges by about 1 meV. The crystal's lattice planes lie up to 9.4 Å apart, so each k-point near a band edge was put on a line of 12 across the zone, at right angles to those planes. As a check, the sums were repeated with lines of half as many, and with a Fourier series that is smoother from one line to the next, each time with other random shifts. That changes the given tables of Seebeck coefficients and conductivities by 2% or less, with a coefficient's size taken as at least 86 μV/K and at most 500.", "The values without an axis are for grains of all orientations side by side. It can conduct under 5% as well along b as it does at best, so the coefficient there is of little use.", "The highest power factor is sought among the dopings of 10¹⁷ to 10²¹ per cm³ that give the coefficient the carriers' own sign, and leave the Fermi level within 0.5 eV of the gap. At 600 and 900 K it is still rising at one of those limits.", "The remaining notes are on the crystal's structure and ground state.", "The crystal lies 97 meV per atom above another structure of this formula, a measured one (COD 9005807) in space group Fd-3m."]}, "run_times": {"this_property": ["r²SCAN+SOC single point with band energies, 9 runs (14 atoms, 80 k-points): from 5 s (bands at 16 k-points) to 61 s (bands at 170 k-points) on 16 vCPUs, summing to 4.2 min.", "Gaussian-process model of a hybrid's correction to the bands, 3 runs: 2 s each on 4 vCPUs (Intel Xeon), summing to 6 s.", "HSE06+SOC single point with band energies, 2 runs (14 atoms, 40 k-points, light settings): 53 s (bands at 19 k-points) and 55 s (bands at 24 k-points) on 16 vCPUs.", "BoltzTraP2, band interpolation and Boltzmann transport, 3 runs (14 atoms, 10 bands): from 28 s (768 irreducible k-points) to 32 s (499 irreducible k-points) on 4 vCPUs (Intel Xeon), summing to 90 s.", "BoltzTraP2, band interpolation and search for valleys (14 atoms, 10 bands, 262 irreducible k-points): 5 s on 4 vCPUs (Intel Xeon).", "Together these used 1.7 vCPU-hours."]}}